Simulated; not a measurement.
{"material": "amorphous SiO₂/largely crystalline HfO₂ with an oxide layer of 75% Dy and 25% Ca", "family": "dipole layers between amorphous silica and largely crystalline hafnia", "design": {"dopant": "Ca", "codopant": "Dy", "share": 75}, "added_cations_1e14_per_cm2": {"Ca": 1.81, "Dy": 5.44}, "method": "Learned potentials made this structure. NEP89 quenched the two films, and PET-MAD relaxed them, and then, with every mass set to 25 u, melted the middle of the stack at 5000 K, held it at 3200 K for 4.5 ps, cooled it to 1400 K in 9 ps and then to 100 K, and relaxed it. r²SCAN in our DFT code at 500 eV (PAW, Γ point, dipole correction) then relaxed it for up to 12 steps, towards 0.12 eV/Å. Atoms tagged 0 stayed where the potentials put them, and those tagged 2 moved as one body. The undoped stacks' and crystalline oxides' values were calculated beforehand in our DFT code, with the same PAW files. A threshold shift is the vacuum step of a blank, which is the same stack with a layer of HfO₂, less this stack's. The learned potential is poor for open 4f shells, so it melted Y in place of Dy, and only the DFT relaxation tells the two apart. There Dy is trivalent, with its 4f electrons held in the core, so their levels are left out of the gap.", "check_against_measurements": "This method missed its check: for six elements, differences between mean shifts were 0.32 V off, where 0.25 was allowed and predicting no change gives 0.44. That supports a large change's direction, and not its size. The other quantities are unchecked. No measured shift was compared for Ca. Measured with Dy alone, in other stacks: about −0.25 V from a 1 nm cap, of which an unknown share reached the interface (Van Elshocht et al., Journal of Vacuum Science and Technology B 27, 209, 2009).", "limits": "There is no silicon channel, gate metal or fixed charge, and the layer was put at the interface by hand. The potentials have no explicit long-range electrostatics. PET-MAD's energies favour large dipoles more than r²SCAN's do, so it probably exaggerates differences between layers. The slab's free faces can set its gap. The melt's height is fixed by an assumed volume for each oxide, which the added thickness mostly repeats.", "note": "This is one small glass. Its step scatters from glass to glass by 0.6 to 1.2 V, depending on the layer, so only the mean of many is a prediction. A state's shares are as our DFT code divides it among the atoms, and another division would give other shares.", "caution": "Some of these results are doubtful; see the notes after them.", "zero_of_the_shifts": "The blank only adds HfO₂ to HfO₂, which should shift nothing, yet its vacuum step lies 0.26 ± 0.05 V from that of the stack with no layer, for an unknown cause. So the zero of these shifts is unsure by about that much, and those from the blank were mostly more negative than the measured ones.", "threshold_shift_of_all_cells_V": {"mean": -0.595, "standard_error": 0.078, "cells": 128, "mean_from_the_stack_with_no_layer": -0.33}, "r2SCAN": {"vacuum_step_hafnia_less_silica_eV": 0.275, "slab_gap_eV": 3.735, "highest_filled_state_shares": {"Si": 0.0, "O": 0.95, "Hf": 0.04, "Dy": 0.0, "Ca": 0.0}, "lowest_empty_state_shares": {"Si": 0.15, "O": 0.63, "Hf": 0.07, "Dy": 0.05, "Ca": 0.1}, "threshold_shift_V": -1.648, "largest_force_left_eV_per_angstrom": 0.11, "dopants": {"Ca": {"effective_coordination_number": 4.68, "oxygen_bond_angstrom": 2.371, "share_of_its_oxygens_on_Si": 1.0, "share_of_its_oxygens_on_Hf": 0.6}, "Dy": {"effective_coordination_number": 4.99, "oxygen_bond_angstrom": 2.274, "share_of_its_oxygens_on_Si": 0.28, "share_of_its_oxygens_on_Hf": 0.8}}, "Si_O_Si_bridges": 40, "oxygens_on_one_Si": 17, "O_O_bonds": 0}, "structure_from_the_learned_potentials": {"cell_angstrom": [10.5, 10.5, 29.0], "elements": "Si Si Si O Si O Si O O O O Si Si Si Si O O Si O Si Si O O Si O Si O O Si O O Si O Si O Si Si O Si Si Si O O O O O O O O Si O O O O Si O O O O O O O O O O O O O O O O O O Hf Hf O O O O O O O O O Hf O O O O O O O O Hf O O O Hf O Hf O O Hf O Hf Hf Hf O O O Hf O O Hf Hf O O Hf O O Hf Hf O O O Hf Hf O O Hf Hf O Hf O O O O Hf Hf O O Hf O O O O Dy O O Dy Dy O Dy Ca Dy O Ca O Dy O O O O", "tags": "1011110001110111010111011010011010000100011100000101010010010000010101112111121121112221222121112212112211222222221122221121211112112121121212211111111111111111111", "positions_angstrom": [[5.604, 8.637, 14.195], [4.583, 10.281, 6.138], [2.732, 5.289, 11.03], [9.109, 9.818, 11.944], [0.071, 9.097, 11.706], [5.758, 4.538, 10.702], [7.96, 3.932, 8.524], [3.571, 0.845, 5.38], [2.392, 4.998, 7.642], [4.662, 2.548, 11.586], [6.154, 6.752, 9.77], [1.334, 4.926, 15.36], [2.43, 1.911, 5.897], [3.381, 9.426, 16.098], [4.684, 3.411, 10.242], [2.873, 0.823, 9.86], [4.439, 0.126, 7.741], [1.078, 3.466, 12.611], [9.932, 1.533, 7.396], [7.29, 5.605, 10.627], [8.088, 0.353, 11.215], [4.296, 8.249, 15.229], [4.771, 2.489, 8.919], [2.491, 0.756, 11.47], [3.235, 4.085, 10.091], [3.667, 1.329, 8.543], [2.883, 6.564, 9.949], [2.744, 3.464, 5.469], [8.448, 7.494, 6.695], [1.65, 4.033, 14.044], [5.408, 5.529, 14.693], [3.612, 7.319, 6.425], [7.682, 1.54, 12.259], [7.721, 10.218, 5.957], [0.664, 5.128, 5.776], [2.115, 6.365, 8.474], [6.062, 6.389, 8.164], [8.107, 4.223, 10.102], [2.249, 4.91, 6.017], [8.604, 1.15, 8.25], [9.87, 1.815, 5.793], [3.85, 0.088, 12.084], [0.03, 8.459, 10.218], [8.64, 6.634, 10.32], [9.361, 3.34, 5.455], [0.924, 1.578, 5.328], [7.606, 2.42, 8.065], [9.434, 7.773, 7.973], [8.337, 8.736, 5.655], [9.869, 7.214, 9.425], [4.711, 6.505, 7.304], [5.839, 10.294, 14.144], [7.852, 10.403, 7.569], [5.158, 8.027, 12.799], [9.651, 4.77, 6.199], [9.295, 4.494, 7.772], [0.592, 6.223, 9.019], [6.132, 10.405, 5.611], [3.072, 6.178, 5.369], [8.318, 5.01, 14.811], [4.128, 8.732, 5.839], [7.008, 7.414, 7.389], [8.808, 6.131, 5.865], [6.715, 4.896, 8.153], [2.352, 7.602, 7.435], [1.968, 2.183, 12.074], [8.712, 0.802, 5.213], [8.797, 0.832, 9.824], [2.51, 1.845, 7.524], [10.057, 3.107, 12.825], [3.657, 5.595, 12.33], [1.293, 10.172, 11.702], [8.703, 1.654, 23.713], [5.74, 6.978, 19.278], [0.162, 10.384, 19.334], [2.063, 10.277, 19.25], [0.85, 4.013, 16.572], [8.673, 3.405, 21.759], [4.84, 8.663, 20.067], [1.296, 4.787, 11.604], [1.019, 8.64, 23.787], [1.93, 8.673, 16.036], [7.406, 5.554, 19.447], [7.578, 2.471, 15.98], [4.828, 5.142, 22.243], [8.707, 8.646, 23.723], [8.67, 10.393, 21.767], [4.772, 5.197, 20.081], [5.948, 3.395, 21.947], [3.458, 1.646, 23.725], [8.676, 6.904, 21.758], [6.992, 10.325, 16.977], [0.703, 6.898, 21.958], [4.539, 3.256, 19.001], [6.828, 2.717, 18.895], [9.975, 5.077, 20.103], [3.459, 8.637, 23.713], [7.417, 6.895, 23.339], [10.095, 8.635, 20.212], [10.083, 5.15, 22.244], [8.96, 6.637, 17.394], [6.261, 6.87, 17.202], [7.412, 3.4, 23.339], [3.424, 6.876, 21.765], [9.208, 6.953, 19.441], [7.714, 8.432, 16.905], [10.083, 8.645, 22.256], [3.418, 10.399, 21.768], [3.419, 3.386, 21.759], [3.457, 5.133, 23.719], [10.084, 1.648, 22.251], [1.017, 1.648, 23.782], [1.014, 5.148, 23.777], [7.415, 10.397, 23.347], [4.522, 6.01, 16.439], [0.261, 7.959, 12.837], [0.696, 3.398, 21.961], [2.168, 10.393, 23.357], [6.268, 8.643, 23.771], [0.697, 10.395, 21.973], [0.613, 3.15, 18.316], [5.431, 4.725, 12.957], [6.262, 5.146, 23.768], [4.219, 1.655, 17.832], [8.704, 5.154, 23.71], [0.251, 7.779, 16.75], [8.18, 3.802, 19.843], [3.505, 0.313, 15.34], [9.134, 3.616, 18.057], [2.167, 6.89, 23.35], [3.989, 10.425, 19.307], [7.488, 8.106, 19.03], [4.827, 1.647, 22.249], [0.769, 6.933, 18.526], [6.265, 1.653, 23.772], [9.969, 1.739, 20.03], [3.883, 6.754, 18.252], [4.835, 8.641, 22.246], [5.628, 1.072, 12.541], [5.943, 10.396, 21.963], [6.935, 8.013, 14.869], [2.167, 3.394, 23.348], [5.949, 6.892, 21.948], [6.54, 10.289, 11.058], [5.191, 4.317, 17.273], [4.196, 9.535, 17.487], [8.371, 1.407, 17.627], [7.182, 5.687, 12.286], [2.714, 5.735, 15.65], [8.249, 3.009, 13.923], [5.385, 1.167, 16.089], [9.27, 8.363, 15.51], [7.553, 4.778, 16.801], [2.313, 7.376, 13.893], [2.459, 6.044, 19.694], [2.464, 3.857, 18.973], [4.959, 8.637, 10.794], [4.692, 1.613, 20.2], [8.873, 6.928, 13.936], [0.199, 1.35, 17.687], [9.707, 9.354, 17.785], [5.922, 2.856, 13.726], [0.388, 6.267, 15.102]]}, "structure_after_r2SCAN": {"cell_angstrom": [10.5, 10.5, 29.0], "elements": "Si Si Si O Si O Si O O O O Si Si Si Si O O Si O Si Si O O Si O Si O O Si O O Si O Si O Si Si O Si Si Si O O O O O O O O Si O O O O Si O O O O O O O O O O O O O O O O O O Hf Hf O O O O O O O O O Hf O O O O O O O O Hf O O O Hf O Hf O O Hf O Hf Hf Hf O O O Hf O O Hf Hf O O Hf O O Hf Hf O O O Hf Hf O O Hf Hf O Hf O O O O Hf Hf O O Hf O O O O Dy O O Dy Dy O Dy Ca Dy O Ca O Dy O O O O", "tags": "1011110001110111010111011010011010000100011100000101010010010000010101112111121121112221222121112212112211222222221122221121211112112121121212211111111111111111111", "positions_angstrom": [[6.024, 8.642, 14.1], [4.583, 10.281, 6.138], [2.786, 5.305, 11.043], [9.264, 9.859, 11.932], [0.213, 9.119, 11.659], [5.788, 4.587, 10.612], [7.96, 3.932, 8.524], [3.571, 0.845, 5.38], [2.392, 4.998, 7.642], [4.827, 2.636, 11.626], [6.22, 6.775, 9.76], [1.775, 5.002, 15.329], [2.43, 1.911, 5.897], [3.849, 9.516, 15.975], [4.729, 3.427, 10.232], [2.927, 0.816, 9.865], [4.439, 0.126, 7.741], [1.293, 3.443, 12.676], [9.932, 1.533, 7.396], [7.342, 5.57, 10.628], [8.234, 0.405, 11.223], [4.741, 8.293, 15.15], [4.771, 2.489, 8.919], [2.634, 0.748, 11.485], [3.272, 4.079, 10.118], [3.667, 1.329, 8.543], [2.892, 6.55, 9.931], [2.744, 3.464, 5.469], [8.448, 7.494, 6.695], [1.986, 4.02, 14.045], [5.708, 5.507, 14.543], [3.612, 7.319, 6.425], [7.829, 1.616, 12.228], [7.721, 10.218, 5.957], [0.664, 5.128, 5.776], [2.115, 6.365, 8.474], [6.062, 6.389, 8.164], [8.155, 4.198, 10.089], [2.249, 4.91, 6.017], [8.604, 1.15, 8.25], [9.87, 1.815, 5.793], [4.02, 0.086, 12.038], [0.076, 8.499, 10.165], [8.681, 6.632, 10.343], [9.361, 3.34, 5.455], [0.924, 1.578, 5.328], [7.606, 2.42, 8.065], [9.434, 7.773, 7.973], [8.337, 8.736, 5.655], [9.89, 7.232, 9.428], [4.711, 6.505, 7.304], [6.25, 10.287, 14.05], [7.852, 10.403, 7.569], [5.511, 8.047, 12.714], [9.651, 4.77, 6.199], [9.295, 4.494, 7.772], [0.593, 6.222, 9.015], [6.132, 10.405, 5.611], [3.072, 6.178, 5.369], [8.741, 5.13, 14.808], [4.128, 8.732, 5.839], [7.008, 7.414, 7.389], [8.808, 6.131, 5.865], [6.715, 4.896, 8.153], [2.352, 7.602, 7.435], [2.178, 2.177, 12.101], [8.712, 0.802, 5.213], [8.898, 0.858, 9.803], [2.51, 1.845, 7.524], [10.301, 3.021, 12.93], [3.758, 5.655, 12.298], [1.436, 10.18, 11.678], [9.344, 1.715, 23.568], [6.283, 7.027, 19.17], [0.693, 10.476, 19.206], [2.592, 10.363, 19.153], [1.34, 4.153, 16.593], [9.314, 3.466, 21.613], [5.42, 8.734, 19.927], [1.383, 4.766, 11.653], [1.66, 8.701, 23.641], [2.384, 8.781, 15.873], [7.985, 5.598, 19.312], [8.022, 2.564, 15.836], [5.469, 5.203, 22.098], [9.348, 8.708, 23.577], [9.312, 10.455, 21.621], [5.376, 5.238, 19.952], [6.589, 3.457, 21.801], [4.099, 1.708, 23.58], [9.317, 6.966, 21.612], [7.466, 10.407, 16.835], [1.344, 6.96, 21.812], [5.051, 3.32, 18.912], [7.382, 2.771, 18.738], [10.596, 5.1, 19.937], [4.1, 8.699, 23.568], [8.058, 6.957, 23.194], [10.679, 8.696, 20.066], [10.724, 5.212, 22.099], [9.482, 6.726, 17.291], [6.763, 6.918, 17.092], [8.053, 3.461, 23.194], [4.065, 6.937, 21.62], [9.774, 7.012, 19.327], [8.189, 8.523, 16.819], [10.724, 8.706, 22.111], [4.059, 10.46, 21.623], [4.06, 3.448, 21.614], [4.098, 5.194, 23.574], [10.725, 1.709, 22.106], [1.658, 1.71, 23.636], [1.655, 5.209, 23.632], [8.056, 10.459, 23.202], [4.997, 6.057, 16.357], [0.499, 7.956, 12.729], [1.337, 3.459, 21.815], [2.809, 10.455, 23.211], [6.909, 8.704, 23.625], [1.338, 10.456, 21.828], [1.133, 3.222, 18.311], [5.49, 4.612, 12.897], [6.904, 5.208, 23.623], [4.704, 1.732, 17.725], [9.345, 5.216, 23.564], [0.722, 7.879, 16.636], [8.712, 3.829, 19.733], [3.988, 0.398, 15.204], [9.648, 3.641, 17.956], [2.808, 6.951, 23.204], [4.524, 10.49, 19.195], [8.03, 8.159, 18.924], [5.468, 1.708, 22.104], [1.304, 7.043, 18.387], [6.906, 1.714, 23.627], [10.596, 1.849, 19.924], [4.393, 6.801, 18.163], [5.476, 8.703, 22.101], [5.788, 1.079, 12.563], [6.584, 10.458, 21.817], [7.364, 8.027, 14.752], [2.808, 3.455, 23.202], [6.59, 6.953, 21.803], [6.698, 10.345, 11.034], [5.704, 4.378, 17.167], [4.637, 9.598, 17.373], [8.918, 1.466, 17.412], [7.301, 5.463, 12.281], [3.178, 5.789, 15.552], [8.408, 3.23, 13.809], [5.86, 1.319, 15.964], [9.71, 8.446, 15.413], [8.058, 4.848, 16.811], [2.72, 7.445, 13.826], [2.962, 6.119, 19.592], [3.009, 3.951, 18.899], [5.196, 8.696, 10.754], [5.291, 1.668, 20.06], [9.248, 7.005, 13.9], [0.74, 1.437, 17.581], [10.184, 9.474, 17.65], [6.026, 2.762, 13.822], [0.855, 6.35, 15.019]]}, "notes_on_the_results": {"known_limit": "Where our DFT code holds a lanthanide's 4f shell in the core, it uses pslibrary's PAW files with an added f projector. That projector was set by agreement with VASP, so a repeat in VASP isn't wholly independent. "}, "run_times": ["melt and quench of 2 cells with the learned potential PET-MAD, 64 runs (163 atoms): 2,611 to 8,496 s each on 4 vCPUs (AMD EPYC, Intel Xeon).", "r²SCAN relaxation in our DFT code, 128 runs (163 atoms): 133 to 1,072 s each on 16 vCPUs (AMD EPYC, Intel Xeon).", "HSE06 single point in our DFT code, 4 runs (163 atoms): 507 to 1,267 s each on 16 vCPUs (AMD EPYC, Intel Xeon)."]}